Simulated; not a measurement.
{"formula": "Hg2AsF6", "space_group": "C2/m", "property": "electric field gradients and quadrupole couplings", "method": {"name": "r²SCAN+rVV10", "program": "dft", "known_error": "These runs use's own PAW data, which differ from the ground state's."}, "notes": ["The gradients are for atoms at rest. Vzz is the tensor's principal value of largest size. A coupling is the size of eQVzz/h, for the isotope's tabulated quadrupole moment Q (Stone, IAEA, INDC(NDS)-0833, 2021). A site's number counts its element's sites in the structure's order.", "Spin–orbit coupling is left out, which can move the gradients at and beside Hg. In our tests it moved some heavy elements' by next to nothing, and Bi's in Bi₂Se₃ by over half.", "We haven't compared a gradient at Hg with measurement, so the known error doesn't cover it."], "caution": "Some of these results are doubtful; see the notes after them.", "structure": {"cell": {"a": 5.244, "b": 9.751, "c": 5.564, "beta": 92.87}, "sites": [["Hg", "4g", 0, 0.2781, 0], ["As", "2c", 0, 0, 0.5], ["F", "4h", 0, 0.1784, 0.5], ["F", "4i", 0.1825, 0, 0.2463], ["F", "4i", 0.2771, 0, 0.6865]], "relaxed_in": "r²SCAN+rVV10", "starting_structure": "a calculated one from the Materials Project"}, "values": {"sites": {"Hg": {"Vzz_1e21_V_per_m2": -26.3, "asymmetry": 0.12, "Vzz_axis": "along a (towards a neighbouring Hg)", "isotope": "201Hg", "quadrupole_coupling_size_MHz": 246, "highest_NQR_line_MHz": 123}, "As": {"Vzz_1e21_V_per_m2": 0.52, "asymmetry": 0.8, "isotope": "75As", "quadrupole_coupling_size_MHz": 3.9, "highest_NQR_line_MHz": 2.15}, "F1": {"Vzz_1e21_V_per_m2": 19.3, "asymmetry": 0.11}, "F2": {"Vzz_1e21_V_per_m2": 19.3, "asymmetry": 0.07}, "F3": {"Vzz_1e21_V_per_m2": 19.4, "asymmetry": 0.07}}}, "ground_state": {"method": "r²SCAN+rVV10", "program": "dft", "energy_above_hull_meV_per_atom": 1, "magnetic_order": "none"}, "notes_on_the_results": {"notes": ["At As, F1, F2 and F3, a coarser mesh of k-points may change the gradient by up to a quarter, or by 0.04 × 10²¹ V/m² where it is small.", "Where the asymmetry is near 1, Vzz's sign and axis say little.", "The remaining notes are on the crystal's structure and ground state.", "The crystal's relaxation began in space group P2_1/c with 36 atoms in the primitive cell, and ended within 0.03 Å of the higher symmetry of space group C2/m."]}, "run_times": {"this_property": ["r²SCAN+rVV10 single point with electric field gradients (9 atoms, 2,916 k-points): 30 s on 16 vCPUs (Intel Xeon).", "r²SCAN+rVV10 single point with electric field gradients on a coarser k-mesh as a check (9 atoms, 1,344 k-points): 99 s on 4 vCPUs (Intel Xeon).", "Together these used 15 vCPU-minutes."]}}